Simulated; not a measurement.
{"formula": "AuIn5", "space_group": "C2/m", "property": "plasma frequency and Fermi velocity", "method": {"name": "r²SCAN", "program": "The DFT code and BoltzTraP2 26.3.1", "known_error": "In our tests on 28 metals, its plasma frequencies missed the measured ones by 13% in the median and were mostly too high, most of all in the magnets Fe and FeSn, at 1.7 and 2.6 times the measured."}, "notes": ["BoltzTraP2 interpolated the bands from 2761 irreducible k-points. The sums over the Fermi surface are at 300 K, without spin–orbit coupling. The plasma frequency is Drude's, unscreened. All electrons are taken to have one mean free path λ, which isn't calculated. Correlations that make electrons heavier are left out."], "caution": "The crystal's structure or ground state is in some doubt; see the notes after the results.", "values": {"plasma_frequency_eV": 7.13, "rms_fermi_velocity_1e5_m_per_s": 11.0, "resistivity_times_mean_free_path_1e-16_ohm_m2": 11.1, "lowest_plasma_frequency_eV": 6.36, "highest_plasma_frequency_eV": 8.27, "resistivity_times_mean_free_path_along_best_axis_1e-16_ohm_m2": 8.79, "resistivity_times_mean_free_path_along_worst_axis_1e-16_ohm_m2": 13.3}, "structure": {"cell": {"a": 13.646, "b": 3.239, "c": 9.5, "beta": 134.11}, "sites": [["Au", "2a", 0, 0, 0], ["In", "2c", 0, 0, 0.5], ["In", "4i", 0.2823, 0, 0.6697], ["In", "4i", 0.3881, 0, 0.1224]], "relaxed_in": "r²SCAN", "starting_structure": "a calculated one from the Alexandria database"}, "ground_state": {"method": "r²SCAN", "program": "dft", "energy_above_hull_meV_per_atom": 81, "magnetic_order": "none"}, "notes_on_the_results": {"notes": ["The plasma frequency is 8.27 eV along b, 6.62 at 19° from the normal to the ab plane and 6.36 at 19° from a, with a root mean square of 7.13. On their own k-mesh, these sums have 0.41 states per eV and atom at the Fermi level.", "The resistivity times λ is 8.79 × 10⁻¹⁶ Ω m² along b, 12.5 at 17° from the normal to the ab plane and 13.3 at 17° from a, with a harmonic mean of 11.1.", "The remaining notes are on the crystal's structure and ground state.", "The crystal's relaxation moved far from the starting structure."]}, "run_times": {"this_property": ["r²SCAN single point with band energies (6 atoms, 288 k-points, bands at 148 k-points): 26 s on 4 vCPUs (AMD EPYC).", "r²SCAN single point with band energies, 7 runs (6 atoms, 288 k-points): from 9 s (bands at 390 k-points) to 15 s (bands at 320 k-points) on 16 vCPUs (AMD EPYC), summing to 89 s.", "BoltzTraP2, band interpolation and Boltzmann transport, 4 runs (6 atoms): from 17 s (7 bands, 148 irreducible k-points) to 54 s (8 bands, 2,761 irreducible k-points) on 4 vCPUs (AMD EPYC), summing to 1.8 min.", "Together these used 33 vCPU-minutes."]}}